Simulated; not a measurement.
{"formula": "MgRu2O8", "space_group": "P1", "property": "orbital make-up of the electronic states", "method": {"name": "r²SCAN+rVV10, with Löwdin's projections of the states", "program": "our DFT code", "known_error": "In our tests on 61 crystals, our DFT code and VASP agreed within 0.05 eV on a centre and 1 point on a share nine times in ten, but another choice of orbitals often changes a share by 10 to 60% of itself, and typically moves a centre by 0.1 eV, or by 0.3 for an early metal's d and 0.7 for a metal's p."}, "notes": ["Our DFT code projects the states on free atoms' orbitals, made orthogonal by Löwdin's method, and our own script averages over energy, so counts and shares are approximate.", "A shell's centre is the mean energy of the middle 80% of its filled states, over all its element's atoms, and its marks are the means around their 10% and 90% points. Its count includes its share of the bonds, so a formally empty shell has one too.", "What a shell has below the lowest energy that is counted, as in the 2s bands of N, O and F, is left out, so its count can be short.", "Energies are from the valence-band top, and states are counted down to −12 eV. A shell may have gaps between its marks, so its centre is a mean and needn't be a level. Weight in a distant band can pull a mark far out, and the centre too.", "The shares of the highest filled and the lowest empty state are means over any states that are degenerate with them. Those within 0.3 eV can differ, since a flatter band nearby can outweigh that state.", "The rest of the states lies in shells that aren't named, such as most elements' outer s, or in no orbital, as between the atoms. Most metals' empty p shells aren't projected on, so their neighbours' counts and shares take in part of that weight.", "The remaining notes are on the crystal's structure and ground state.", "Without a U, the gap in r²SCAN+rVV10 of a compound with moments on an open d shell can be several times too narrow.", "r²SCAN+rVV10 can choose the wrong magnetic order, or give one to a crystal that really has none."], "caution": "The crystal's structure or ground state is in some doubt; see the notes after the results.", "structure": {"cell": {"a": 5.471, "b": 5.574, "c": 6.873, "alpha": 70.9, "beta": 72.42, "gamma": 67.31}, "sites": [["Mg", "1a", 0, 0, 0], ["Ru", "1a", 0.3112, 0.2655, 0.4913], ["Ru", "1a", 0.6865, 0.6615, 0.0789], ["O", "1a", 0.0498, 0.2632, 0.7068], ["O", "1a", 0.2395, 0.1875, 0.3024], ["O", "1a", 0.3554, 0.5736, 0.4053], ["O", "1a", 0.3842, 0.8596, -0.0062], ["O", "1a", 0.5913, 1.0347, 0.5695], ["O", "1a", 0.7882, 0.7722, 0.2443], ["O", "1a", 0.773, 0.314, 0.1177], ["O", "1a", 0.9264, 0.7649, 0.8604]], "relaxed_in": "r²SCAN+rVV10", "starting_structure": "a calculated one from the Materials Project"}, "values": {"filled_shells": {"Ru 4d": {"electrons_per_atom": 5.2, "centre_eV": -6.75, "lower_mark_eV": -7.7, "upper_mark_eV": -3.1}, "O 2p": {"electrons_per_atom": 4.7, "centre_eV": -4.07, "lower_mark_eV": -7.2, "upper_mark_eV": -2.2}}, "shares_within_0.3_eV_of_the_valence_band_top_percent": {"O 2p": 58, "Ru 4d": 39, "the rest": 3}, "shares_within_0.3_eV_of_the_conduction_band_bottom_percent": {"O 2p": 61, "Ru 4d": 36, "the rest": 3}, "shares_of_the_highest_filled_state_percent": {"O 2p": 59, "Ru 4d": 38, "the rest": 3}, "shares_of_the_lowest_empty_state_percent": {"O 2p": 59, "Ru 4d": 37, "the rest": 4}, "other_spins_edge_below_the_valence_band_top_eV": 1.63, "other_spins_edge_above_the_conduction_band_bottom_eV": 0.22, "top_and_bottom_have_opposite_spins": false}, "ground_state": {"method": "r²SCAN+rVV10", "program": "our DFT code", "energy_above_hull_meV_per_atom": 245, "magnetic_order": "ferromagnetic", "kind_of_order_is_decided_in_this_method": false}, "notes_on_the_results": {"notes": ["The remaining notes are on the crystal's structure and ground state.", "The crystal's relaxation moved far from the starting structure.", "The crystal's strongest bonds, judged by their lengths, formed layers before its relaxation, and now form a three-dimensional network.", "Started from a learned potential's guess instead, DFT relaxes the crystal into another form, with space group P1 and 13.56 Å³ per atom, which is 43 meV per atom lower.", "Another structure of this formula, one from the Materials Project in space group C2/m, lies 84 meV per atom below the crystal.", "The ground state leaves out spin–orbit coupling, which is strong on Ru, and can change or remove the moments, and with them the order and any gap."]}, "run_times": {"this_property": ["Our DFT code, r²SCAN+rVV10 single point with density of states (11 atoms, 180 k-points, 1,089-point k-mesh for the density of states, spin-polarised): 1.9 min on 16 vCPUs (AMD EPYC)."]}}